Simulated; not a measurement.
{"formula": "La4SiO8", "space_group": "Pnma", "property": "Seebeck coefficient against doping and temperature", "of": {"carriers": "holes"}, "method": {"name": "Boltzmann equation at a constant relaxation time, on r²SCAN's bands with spin–orbit coupling", "program": "The DFT code and BoltzTraP2 26.3.1", "known_error": "In our only tests with gaps over 1 eV in r²SCAN, on three oxides and TiCoSb, whose gaps reach 2.2 eV, it fell short of all 14 measured coefficients, typically by a third. Our checks add no k-points between the lines that a note describes, so a value can occasionally be off by several times what they show, above all where many bands cross near an edge, as in a supercell."}, "notes": ["Each mass is that of one parabolic band with as many holes and the same conductivity or Seebeck coefficient.", "While one sign of carrier conducts, the coefficient depends on how the relaxation time changes with energy, and not on its length. The second set of values has scattering in proportion to the density of states, which in doped crystals missed measurements by more, nearly always falling short, and sometimes had the wrong sign.", "Doping only moves the Fermi level in the static crystal's bands, which is crude at 10²¹ per cm³. Phonon drag and polarons are left out, and whether the crystal can be so doped or so heated isn't calculated.", "The remaining notes are on the crystal's structure and ground state.", "The gap in r²SCAN is typically 20 to 30% too narrow, by our tests."], "caution": "Some of these results are doubtful; see the notes after them.", "structure": {"cell": {"a": 18.127, "b": 7.642, "c": 5.795}, "sites": [["La", "4c", 0.0095, 0.25, 0.0124], ["La", "4c", 0.2185, 0.25, 0.0275], ["La", "8d", 0.1053, 0.0085, 0.514], ["Si", "4c", 0.3082, 0.25, 0.4927], ["O", "4c", 0.1166, 0.25, 0.2592], ["O", "4c", 0.1246, 0.25, 0.7688], ["O", "4c", 0.3386, 0.25, 0.7605], ["O", "4c", 0.3764, 0.25, 0.3014], ["O", "8d", 0.0043, 0.5148, 0.26], ["O", "8d", 0.2409, 0.5747, 0.9328]], "relaxed_in": "r²SCAN", "starting_structure": "a guess, made by putting other elements into another crystal's structure, and relaxing or resizing it with learned potentials"}, "values": {"net_doping_per_cm3": [1e+18, 1e+19, 1e+20, 1e+21], "seebeck_coefficient_microvolt_per_K": {"300 K": [703, 504, 306, 117], "600 K": [764, 566, 367, 170], "900 K": [796, 598, 399, 200]}, "seebeck_coefficient_with_scattering_by_density_of_states_microvolt_per_K": {"300 K": [678, 479, 281, 82], "600 K": [734, 535, 337, 139], "900 K": [769, 571, 372, 174]}, "seebeck_coefficient_by_axis_microvolt_per_K": {"a": {"300 K": [null, null, null, null], "600 K": [null, null, null, null], "900 K": [null, null, null, null]}, "b": {"300 K": [695, 497, 299, 111], "600 K": [763, 565, 367, 172], "900 K": [801, 603, 405, 208]}, "c": {"300 K": [704, 506, 308, 118], "600 K": [763, 565, 366, 168], "900 K": [792, 594, 395, 196]}}, "conductivity_over_relaxation_time_1e18_per_ohm_m_s": {"300 K": [0.0091, 0.091, 0.9, 7.8], "600 K": [0.0064, 0.064, 0.64, 5.7], "900 K": [0.0046, 0.046, 0.46, 4.1]}, "conductivity_over_relaxation_time_by_axis_1e18_per_ohm_m_s": {"a": {"300 K": [null, null, null, null], "600 K": [null, null, null, null], "900 K": [null, null, null, null]}, "b": {"300 K": [0.0067, 0.067, 0.65, 5.4], "600 K": [0.0046, 0.046, 0.45, 4.0], "900 K": [0.0033, 0.033, 0.33, 3.0]}, "c": {"300 K": [0.02, 0.2, 2.0, 18], "600 K": [0.014, 0.14, 1.4, 13], "900 K": [0.01, 0.1, 1.0, 9.2]}}, "fermi_level_below_the_valence_band_top_eV": {"300 K": [-0.16, -0.1, -0.04, 0.04], "600 K": [-0.37, -0.25, -0.13, 0.0], "900 K": [-0.6, -0.42, -0.24, -0.05]}, "conductivity_mass_in_electron_masses": {"300 K": [3.1, 3.1, 3.1, 3.6], "600 K": [4.4, 4.4, 4.4, 5.0], "900 K": [6.1, 6.1, 6.2, 6.8]}, "seebeck_mass_in_electron_masses": {"300 K": [5.1, 5.1, 5.0, 4.4], "600 K": [4.1, 4.1, 4.0, 3.7], "900 K": [3.5, 3.5, 3.4, 3.2]}, "highest_power_factor_over_relaxation_time_1e10_W_per_m_K2_s": {"300 K": 12, "600 K": 17, "900 K": 17}, "doping_at_that_power_factor_per_cm3": {"300 K": 5e+20, "600 K": 8e+20, "900 K": 1e+21}, "seebeck_coefficient_at_that_power_factor_microvolt_per_K": {"300 K": 177, "600 K": 190, "900 K": 200}, "gap_of_these_bands_eV": 4.54}, "ground_state": {"method": "r²SCAN", "program": "dft", "energy_above_hull_meV_per_atom": 0, "magnetic_order": "none"}, "notes_on_the_results": {"notes": ["The bands have a gap of 4.54 eV, against a gap of 4.54 eV without spin–orbit coupling. r²SCAN puts empty f bands too low and filled ones too high, so these results would be unreliable if the narrow f bands of La lay near a band edge, which this calculation doesn't tell.", "The sums count the calculated bands' states within 1.2 eV of the band edges, with BoltzTraP2's limit on the Fermi function's argument (fd._FD_XMAX) set to 60. For the second set, our script finds the mean squared velocity at each energy in bins of 0.005 meV, on up to eight randomly shifted k-meshes.", "BoltzTraP2 interpolated the bands from 189 k-points that symmetry leaves distinct, and misses further points near the edges by about 2 meV. The crystal's lattice planes lie up to 18.1 Å apart, so each k-point near a band edge was put on a line of 16 across the zone, at right angles to those planes. As a check, the sums were repeated with lines of half as many, and with a Fourier series that is smoother from one line to the next, each time with other random shifts. That changes the given tables of Seebeck coefficients and conductivities by 3% or less, with a coefficient's size taken as at least 86 μV/K and at most 500. Any that it changes by over 5%, or doesn't give, is null, as is an axis's coefficient wherever its conductivity is. So is any mass or power factor that rests on one, or itself changes by over 10%, or whose best doping isn't settled.", "The values without an axis are for grains of all orientations side by side. It can conduct under 5% as well along a as it does at best, so the coefficient there is of little use.", "The highest power factor is sought among the dopings of 10¹⁷ to 10²¹ per cm³ that give the coefficient the carriers' own sign, and leave the Fermi level within 0.5 eV of the gap. At 900 K it is still rising at one of those limits."]}, "run_times": {"this_property": ["r²SCAN+SOC single point with band energies, 2 runs (52 atoms, 12 k-points): 1.9 min (bands at 18 k-points) and 3.3 min (bands at 47 k-points) on 16 vCPUs (Intel Xeon).", "r²SCAN+SOC single point with band energies, 2 runs (52 atoms, 12 k-points, bands at 77 k-points): 6.2 to 6.8 min each on 16 vCPUs (Intel Xeon).", "BoltzTraP2, band interpolation and Boltzmann transport, 3 runs (52 atoms, 80 bands): from 65 s (105 irreducible k-points) to 2.0 min (189 irreducible k-points) on 4 vCPUs (Intel Xeon), summing to 5.1 min.", "Together these used 5.2 vCPU-hours."]}}